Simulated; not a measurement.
{"material": "amorphous Ba₀.₇Nb₀.₃O₁.₄₅ on 4H-SiC", "family": "amorphous insulators on GaN and silicon carbide", "design": {"channel": "4H-SiC", "host": "Ba", "guest": "Nb", "share": 0.3, "nitrogen": 0}, "what": "band alignment of amorphous Ba₀.₇Nb₀.₃O₁.₄₅ on 4H-SiC(0001)", "method": "The line-up is the mean of 10 stacks in r²SCAN, and the insulator's edges are the median of 6 vibrating cells in dielectric-dependent PBE0. All were quenched with the learned potential PET-MAD. The channel's edges are HSE06's, with spin–orbit coupling. The code is our DFT code, but for the channel's lattice and spin–orbit shift and the permittivity, which are VASP's. The interfaces are abrupt, with no interlayer. A stack has a gap if r²SCAN gives it over 0.3 eV at its one k-point. The others are averaged in, and the barriers are unsound if they are the majority. The optical permittivity is from r²SCAN in VASP.", "check_against_measurements": {"summary": "Barriers for holes were compared with 18 photoemission values from three groups, mostly of simple oxides on GaN. A change of insulator within one group's values was 0.63 eV off, against 1.03 eV for predicting no change, but among the metal oxides alone it was hardly better than predicting no change. Barriers for electrons failed the same check (1.6 eV off, no better than no change), and oxynitrides, the interface's own dipole and the other properties are unchecked.", "properties": {"barrier for holes": {"bar": "missed, with an error in a change of 0.63 eV, where 0.5 was allowed and predicting no change gives 1.03", "least_change_taken_as_resolved": "0.65 eV"}}, "failed": {"barrier for electrons": "an error in a change of 1.63 eV, against a bar of 0.50 and 1.60 for predicting no change"}}, "known_limit": "Against 12 measured cases on GaN and SiC, ten of this method's conduction edges were within about 0.8 eV, as often high as low. MgO's was about 3 eV too low, and that of an oxide of Al and Ti 1.5 eV too high. So a change in the barrier for electrons between insulators was no better than predicting none.", "caveats": ["By our own rule, a cell is partly crystallised if its cations' strongest Bragg peak is over half a perfect crystal's. Glassy ones have 0.15 to 0.4 of it, and some lie between.", "The hybrid's gaps of these glasses can miss those of real films by about 2 eV either way. Silica's is 9.9 eV against a measured 8.9 (Afanas'ev and Stesmans, 2000), and MgO's barriers on GaN are 2.3 eV for holes and 0.1 for electrons, against a measured 1.2 and 2.8 (Supardan and colleagues, 2019)."], "percent_of_stacks_with_a_gap": 100.0, "channel_gap_ev": 3.137, "values": {"electron_barrier_ev": -0.025, "hole_barrier_ev": 1.964, "insulator_gap_ev": 5.076}, "standard_errors_of_sampling": {"electron_barrier_ev": 0.201, "hole_barrier_ev": 0.21, "insulator_gap_ev": 0.08}, "partly_crystallised_but_counted_with_the_rest": {"stacks": "0 of 10", "cells_of_the_glass": "0 of 6"}, "definitions": "The barrier for holes is the channel's valence edge less the insulator's, and that for electrons is the insulator's conduction edge less the channel's. By our own rule, the glass's valence edge passes over one filled level for every 20 anions, which in oxides usually puts it 0.2 to 0.7 eV under the highest, and with nitrogen can put it further. Its conduction edge passes over up to as many empty levels that are spread over fewer than ten atoms.", "run_times": ["r²SCAN and HSE06 on the channel's crystal in our DFT code (8 atoms): 8 s on 16 vCPUs (Intel Xeon).", "melt, quench and vibrations of the glass with PET-MAD, 6 runs (98 atoms): 2,192 to 2,291 s each on 4 vCPUs (AMD EPYC).", "r²SCAN relaxation of the glass in our DFT code, 6 runs (98 atoms): 448 to 1,599 s each on 16 vCPUs (AMD EPYC, Intel Xeon).", "levels of the glass in our DFT code, once with HSE06 and twice with dielectric-dependent PBE0, 6 runs (98 atoms): 342 to 1,246 s each on 16 vCPUs (AMD EPYC, Intel Xeon).", "melt and quench of the insulator on the channel with PET-MAD, 10 runs (263 atoms): 698 to 8,855 s each on 16 vCPUs (AMD EPYC, Intel Xeon).", "r²SCAN relaxation of the stack in our DFT code, 10 runs (359 atoms): 239 to 1,002 s each on 16 vCPUs (AMD EPYC, Intel Xeon)."]}